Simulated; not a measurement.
{"formula": "Cs2(SH)Cl", "space_group": "P4/nmm", "property": "relaxed structure and formation energy", "method": {"name": "r²SCAN+rVV10", "program": "dft"}, "notes": ["A learned potential took the relaxation's first steps, and DFT finished it. No distortion of lower symmetry was looked for, except any that an order of spins or orbitals brings, so the crystal may be unstable against one.", "The hull is built from a list of measured and predicted phases of these elements, in the same method. Most of those were relaxed by a learned potential and then loosely by DFT, which in a few left the potential's cell as it was.", "The formation energy leaves out zero-point energy, which matters with so much hydrogen.", "A label such as Cs1 counts that element's sites, in the structure's order.", "The formation energy is relative to bcc Cs, H₂ molecules, orthorhombic S₈ and Cl₂ molecules.", "Our list of phases has no other structure of this formula, so none was compared.", "The gap in r²SCAN+rVV10 is typically 20 to 30% too narrow, by our tests."], "caution": "Some of these results are doubtful; see the notes after them.", "structure": {"origin_choice": 2, "cell": {"a": 6.068, "c": 7.879}, "sites": [["Cs", "2a", 0.75, 0.25, 0], ["Cs", "2b", 0.75, 0.25, 0.5], ["H", "2c", 0.25, 0.25, 0.0822], ["S", "2c", 0.25, 0.25, 0.2533], ["Cl", "2c", 0.25, 0.25, 0.7531]], "relaxed_in": "r²SCAN+rVV10", "before_relaxation": {"source": "a calculated one from the Alexandria database", "space_group": "P2_1/m", "cell": {"a": 7.199, "b": 5.258, "c": 9.865, "beta": 96.07}, "sites": [["Cs", "2e", 0.2298, 0.25, 0.3871], ["Cs", "2e", 0.2577, 0.25, 0.8819], ["H", "2e", 0.6384, 0.25, 0.7543], ["S", "2e", 0.7617, 0.25, 0.8674], ["Cl", "2e", 0.7322, 0.25, 0.3713]]}}, "values": {"formation_energy_eV_per_atom": -1.507, "energy_above_hull_meV_per_atom": 13, "cohesive_energy_eV_per_atom": 3.16, "band_gap_eV": 4.22, "gap_is_direct": true, "least_direct_gap_eV": 4.22, "density_g_per_cm3": 3.83, "volume_Å3_per_atom": 29.01, "magnetic_order": "none", "dimensions_of_bonding": 3, "is_polar": false, "nearest_neighbours_Å": {"H–S": 1.35, "H–Cl": 2.59, "Cs–Cl": 3.6, "Cs–S": 3.6}, "neighbours": {"Cs1": "4 Cl at 3.60 Å and 4 S at 3.63 Å [CsCl₄S₄ cube]", "Cs2": "4 S at 3.60 Å and 4 Cl at 3.63 Å [CsS₄Cl₄ cube]", "H": "1 S at 1.35 Å, facing 1 Cl at 2.59 Å (S–H···Cl 180°)", "S": "1 H at 1.35 Å and 8 Cs (4 at 3.60 and 4 at 3.63 Å)", "Cl": "1 H at 2.59 Å (bonded to another atom) and 8 Cs (4 at 3.60 and 4 at 3.63 Å)"}, "shortest_distances_of_other_pairs_Å": {"Cs–Cs": 3.94}, "lowest_mixture_of_other_formulas": [{"formula": "CsSH", "space_group": "I4/m", "share_of_atoms": 0.6, "formation_energy_eV_per_atom": -0.973, "structure_is_from": "the Materials Project"}, {"formula": "CsCl", "space_group": "Pm-3m", "share_of_atoms": 0.4, "formation_energy_eV_per_atom": -2.341, "structure_is_from": "the Materials Project"}], "energy_above_that_mixture_meV_per_atom": 13}, "notes_on_the_results": {"notes": ["The crystal's relaxation moved far from the starting structure.", "The crystal's relaxation began in space group P2_1/m with 10 atoms in the primitive cell, and ended within 0.03 Å of the higher symmetry of space group P4/nmm.", "No moments survive from a start with parallel spins.", "The band gap is direct, at Γ."], "on_the_method": {"known_error": "On compounds with a large volume per atom in our tests, it missed measured formation enthalpies by 0.06 eV per atom and volumes by 1.7% on average. Its competing phases and elements may have used any of our builds. Put on one zero, their energies agreed within 0.13 meV per atom in nine of ten, but about one magnetic run in fifty ended in another state."}}, "run_times": {"relaxation_and_ground_state": ["The learned potential PET-MAD, first guess at the structure, which DFT may not use (10 atoms): 13 s on 4 vCPUs (AMD EPYC).", "r²SCAN+rVV10 single point (10 atoms, 32 k-points, spin-polarised): 22 s on 4 vCPUs (Intel Xeon).", "r²SCAN+rVV10 relaxation, 3 runs (10 atoms): from 5 s (36 k-points, 2 steps) to 27 s (32 k-points, 15 steps) on 16 vCPUs (Intel Xeon), summing to 41 s.", "r²SCAN+rVV10 single point with band energies (10 atoms, 36 k-points, bands at 96 k-points): 10 s on 16 vCPUs (Intel Xeon).", "r²SCAN+rVV10 single point with band energies (10 atoms, 36 k-points, bands at 5 k-points): 19 s on 4 vCPUs (Intel Xeon).", "Together these used 17 vCPU-minutes."]}}